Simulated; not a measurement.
{"formula": "CuMg14CoO16", "space_group": "Pmmm", "property": "lattice thermal conductivity", "of": {"temperature_K": 300}, "method": {"name": "harmonic phonons by finite displacements in r²SCAN+U", "program": "Our DFT code for the forces and phonopy 4.13 for the interpolation, with our own scripts for the force constants and sums", "known_error": "In our tests of r²SCAN, 11 of 136 crystals with a measured structure had an imaginary mode, and in 7 crystals whose lowest mode was at 20i to 73i cm⁻¹, VASP's lay within 9 cm⁻¹ of it."}, "notes": ["Its magnetic state has less symmetry than its space group, as has any distortion that comes with it, which can split modes, and where it makes two kinds of one named point, the softer is listed.", "Wavevectors q are in the reciprocal axes of the conventional cell.", "The remaining notes are on the crystal's structure and ground state.", "r²SCAN binds monovalent Cu in oxides too weakly against divalent Cu and the metal, by about 0.1 eV for each Cu atom in our test against measurement. So it makes Cu₂O unstable against CuO and Cu, though the real one is stable.", "r²SCAN+U can choose the wrong magnetic order, or give one to a crystal that really has none."], "caution": "Some of these results are doubtful; see the notes after them.", "structure": {"cell": {"a": 4.201, "b": 8.484, "c": 8.366}, "sites": [["Cu", "1a", 0, 0, 0], ["Mg", "1e", 0, 0.5, 0], ["Mg", "1g", 0, 0.5, 0.5], ["Mg", "2o", 0.5, 0.2507, 0], ["Mg", "2p", 0.5, 0.2497, 0.5], ["Mg", "2s", 0.5, 0, 0.2476], ["Mg", "2t", 0.5, 0.5, 0.2497], ["Mg", "4u", 0, 0.2506, 0.2475], ["Co", "1c", 0, 0, 0.5], ["O", "1b", 0.5, 0, 0], ["O", "1d", 0.5, 0, 0.5], ["O", "1f", 0.5, 0.5, 0], ["O", "1h", 0.5, 0.5, 0.5], ["O", "2m", 0, 0.2606, 0], ["O", "2n", 0, 0.2494, 0.5], ["O", "2q", 0, 0, 0.2428], ["O", "2r", 0, 0.5, 0.2525], ["O", "4v", 0.5, 0.2486, 0.2504]], "relaxed_in": "r²SCAN+U (U = 2.3 eV on Co)", "starting_structure": "a calculated one from the Materials Project"}, "values": {"conductivity_W_per_m_K": null}, "ground_state": {"method": "r²SCAN+U", "program": "our DFT code", "energy_above_hull_meV_per_atom": 14, "magnetic_order": "antiferromagnetic"}, "notes_on_the_results": {"notes": ["No conductivity was calculated, since the Boltzmann equation needs every phonon to be real.", "There are imaginary modes at 4 of the 8 wavevectors that were calculated. The lowest calculated mode is 232i cm⁻¹ at q = (1/2, 0, 1/2). It has 93% of its kinetic energy on O. O moves furthest. So the crystal would distort at 0 K, unless zero-point motion prevents it. Heat can make such a structure stable, which harmonic phonons can't show.", "Its d or f orbitals are ordered, and how its modes split depends on which of their states the search found.", "The remaining notes are on the crystal's structure and ground state.", "The crystal has moments on Cu, which has no U, and in our tests on such compounds the gap in r²SCAN+U was typically a third of HSE06's."]}, "run_times": {"this_property": ["Our DFT code, r²SCAN+U single point, 458 runs (spin-polarised): from 88 s (64 atoms, 96 k-points) to 18 min (128 atoms, 48 k-points) on 16 vCPUs, summing to 52 h.", "Our DFT code, PBEsol+U single point, 2 runs (64 atoms, 16 k-points, spin-polarised): 29 to 36 s each on 16 vCPUs (Intel Xeon).", "Our DFT code, PBEsol+U search for the lowest filling of the orbitals (64 atoms, 4 k-points, spin-polarised, light settings): 7.0 min on 16 vCPUs (Intel Xeon).", "Our DFT code, PBEsol+U relaxation, 2 runs (64 atoms, spin-polarised): 78 s (16 k-points, 7 steps) and 1.9 min (90 k-points, 2 steps) on 16 vCPUs (Intel Xeon).", "Our DFT code, PBEsol+U single point with band energies, 3 runs (64 atoms, 90 k-points, spin-polarised): from 74 s (bands at 15 k-points) to 3.4 min (bands at 79 k-points) on 16 vCPUs (Intel Xeon), summing to 6.9 min.", "Our DFT code, PBEsol+U DFPT permittivity and Born charges with their ground state (64 atoms, 36 k-points, further k-points of its own for the field's response, spin-polarised): 37 min on 16 vCPUs (Intel Xeon).", "phonopy, phonon spectrum and thermal properties from given force constants (32 atoms): 20 s on 4 vCPUs (AMD EPYC).", "phonopy, phonon density of states from given force constants (32 atoms): 8 s on 4 vCPUs (AMD EPYC).", "Together these used 841 vCPU-hours."]}}